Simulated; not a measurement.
{"material": "amorphous Ho₀.₇Hf₀.₃O₁.₆₅ on 4H-SiC", "family": "amorphous insulators on GaN and silicon carbide", "design": {"channel": "4H-SiC", "host": "Ho", "guest": "Hf", "share": 0.3, "nitrogen": 0}, "what": "one cell of amorphous Ho₀.₇Hf₀.₃O₁.₆₅", "formula": "Hf11Ho26O61", "method": "Quenched from the melt with the learned potential PET-MAD, which also gave the vibrations, and relaxed with its cell in r²SCAN (our DFT code). The gap with vibrations is from one snapshot, so its difference from the gap at rest is noisy. A gap is at Γ. It passes over one filled level for every 20 anions, and up to as many empty ones that are spread over fewer than ten atoms. The optical permittivity is from r²SCAN in VASP.", "check_against_measurements": {"summary": "Barriers for holes were compared with 18 photoemission values from three groups, mostly of simple oxides on GaN. A change of insulator within one group's values was 0.63 eV off, against 1.03 eV for predicting no change, but among the metal oxides alone it was hardly better than predicting no change. Barriers for electrons failed the same check (1.6 eV off, no better than no change), and oxynitrides, the interface's own dipole and the other properties are unchecked.", "properties": {"barrier for holes": {"bar": "missed, with an error in a change of 0.63 eV, where 0.5 was allowed and predicting no change gives 1.03", "least_change_taken_as_resolved": "0.65 eV"}}, "failed": {"barrier for electrons": "an error in a change of 1.63 eV, against a bar of 0.50 and 1.60 for predicting no change"}}, "known_limit": "Against 12 measured cases on GaN and SiC, ten of this method's conduction edges were within about 0.8 eV, as often high as low. MgO's was about 3 eV too low, and that of an oxide of Al and Ti 1.5 eV too high. So a change in the barrier for electrons between insulators was no better than predicting none. Where our DFT code holds a lanthanide's 4f shell in the core, it uses pslibrary's PAW files with an added f projector. That projector was set by agreement with VASP, so a repeat in VASP isn't wholly independent.", "caveats": ["The learned potential treated Ho as Y. DFT has Ho with its 4f shell in the core, so the edges leave out any 4f levels.", "By our own rule, a cell is partly crystallised if its cations' strongest Bragg peak is over half a perfect crystal's. Glassy ones have 0.15 to 0.4 of it, and some lie between.", "The hybrid's gaps of these glasses can miss those of real films by about 2 eV either way. Silica's is 9.9 eV against a measured 8.9 (Afanas'ev and Stesmans, 2000), and MgO's barriers on GaN are 2.3 eV for holes and 0.1 for electrons, against a measured 1.2 and 2.8 (Supardan and colleagues, 2019)."], "quench_ps": 14.1, "partly_crystallised": false, "density_g_cm3": 8.61, "optical_permittivity_zz": 3.796, "gap_ev": {"r2scan": 4.295, "hse06": 5.287, "dielectric_dependent_pbe0": 6.143, "dielectric_dependent_pbe0_with_vibrations": 5.835}, "cations": {"Hf": {"anions_around": 5.727, "median_bond_angstrom": 2.064}, "Ho": {"anions_around": 6.462, "median_bond_angstrom": 2.287}}, "largest_force_left_ev_angstrom": 0.044, "structure_from_learned_potential": {"lattice_angstrom": [[11.256, 0.0, 0.0], [0.0, 11.256, 0.0], [0.0, 0.0, 11.256]], "sites_fractional": [["O", 0.5615, 0.4856, 0.7121], ["Hf", 0.1328, 0.2422, 0.3356], ["Hf", 0.5255, 0.819, 0.8022], ["O", 0.5018, 0.7554, 0.3022], ["Ho", 0.6613, 0.3281, 0.7822], ["Ho", 0.2137, 0.2912, 0.6824], ["O", 0.3304, 0.2785, 0.8426], ["O", 0.5414, 0.4976, 0.1863], ["Ho", 0.1883, 0.2502, 0.9911], ["O", 0.9527, 0.2044, 0.2902], ["O", 0.0782, 0.2357, 0.8199], ["O", 0.5154, 0.0408, 0.543], ["O", 0.2977, 0.0865, 0.0092], ["O", 0.6377, 0.9615, 0.153], ["Ho", 0.9427, 0.4078, 0.9194], ["Ho", 0.932, 0.2564, 0.6173], ["O", 0.521, 0.4067, 0.4552], ["O", 0.3151, 0.6394, 0.8372], ["O", 0.5906, 0.4245, 0.9386], ["Hf", 0.678, 0.772, 0.5661], ["O", 0.3318, 0.6481, 0.5108], ["Ho", 0.6616, 0.6077, 0.2884], ["O", 0.3705, 0.8912, 0.7687], ["O", 0.1635, 0.7971, 0.262], ["O", 0.7397, 0.3945, 0.3025], ["O", 0.9686, 0.8878, 0.8324], ["O", 0.3076, 0.1296, 0.6391], ["O", 0.1372, 0.7876, 0.9889], ["O", 0.0598, 0.6367, 0.4893], ["Ho", 0.9193, 0.4398, 0.2289], ["O", 0.2555, 0.2963, 0.4576], ["Ho", 0.9411, 0.566, 0.6327], ["O", 0.1958, 0.0775, 0.2751], ["Ho", 0.5141, 0.9513, 0.3733], ["O", 0.8108, 0.4165, 0.5819], ["O", 0.0619, 0.4081, 0.6225], ["O", 0.8898, 0.055, 0.6585], ["Ho", 0.3892, 0.0811, 0.8243], ["Hf", 0.2344, 0.6333, 0.9913], ["O", 0.8653, 0.6238, 0.2787], ["Ho", 0.7162, 0.6067, 0.9642], ["Ho", 0.8979, 0.0521, 0.404], ["Hf", 0.3739, 0.1241, 0.1803], ["O", 0.5483, 0.6989, 0.9267], ["Ho", 0.9158, 0.1409, 0.1191], ["Ho", 0.3578, 0.4583, 0.1901], ["O", 0.8034, 0.9984, 0.9887], ["Ho", 0.6442, 0.3523, 0.1131], ["O", 0.0661, 0.6932, 0.7283], ["O", 0.7032, 0.9114, 0.4601], ["Ho", 0.4124, 0.4625, 0.8436], ["Ho", 0.2034, 0.0068, 0.4945], ["O", 0.8453, 0.2748, 0.7984], ["O", 0.342, 0.6846, 0.1254], ["O", 0.1622, 0.9057, 0.6431], ["O", 0.2711, 0.5623, 0.3141], ["Ho", 0.9456, 0.0733, 0.8515], ["Hf", 0.9945, 0.7198, 0.893], ["O", 0.5188, 0.1902, 0.0895], ["Ho", 0.9994, 0.7474, 0.3495], ["O", 0.782, 0.1895, 0.4842], ["O", 0.515, 0.7186, 0.65], ["Ho", 0.264, 0.7518, 0.6743], ["O", 0.2921, 0.4596, 0.0094], ["Hf", 0.4811, 0.5467, 0.5685], ["O", 0.0613, 0.16, 0.4903], ["Ho", 0.4995, 0.8064, 0.0997], ["Hf", 0.3216, 0.7346, 0.3284], ["O", 0.6356, 0.6171, 0.4807], ["Hf", 0.6344, 0.0792, 0.0011], ["Ho", 0.4362, 0.2195, 0.5093], ["Ho", 0.1773, 0.937, 0.1175], ["O", 0.0127, 0.3154, 0.0752], ["O", 0.8551, 0.7471, 0.0], ["O", 0.0773, 0.4117, 0.3336], ["O", 0.6058, 0.2552, 0.6104], ["Hf", 0.7899, 0.8681, 0.1136], ["O", 0.3773, 0.942, 0.1861], ["O", 0.866, 0.5738, 0.8283], ["Ho", 0.9773, 0.8665, 0.6426], ["O", 0.5233, 0.9442, 0.9407], ["O", 0.4626, 0.14, 0.3328], ["O", 0.6765, 0.7251, 0.1327], ["O", 0.5947, 0.1389, 0.8279], ["Hf", 0.6957, 0.3486, 0.4725], ["O", 0.8426, 0.7292, 0.5886], ["O", 0.7548, 0.2124, 0.0403], ["O", 0.0702, 0.5615, 0.9635], ["O", 0.3383, 0.881, 0.4363], ["Ho", 0.6776, 0.0664, 0.6292], ["O", 0.3355, 0.4477, 0.6443], ["O", 0.2704, 0.2772, 0.1874], ["Ho", 0.1929, 0.4956, 0.4782], ["O", 0.9025, 0.9443, 0.2263], ["O", 0.8087, 0.463, 0.0602], ["O", 0.6696, 0.8821, 0.7156], ["O", 0.0595, 0.0708, 0.0195], ["O", 0.0135, 0.9122, 0.4537]]}, "structure_after_r2scan": {"lattice_angstrom": [[11.226, -0.308, 0.141], [-0.308, 11.004, 0.037], [0.141, 0.037, 11.294]], "sites_fractional": [["O", 0.5683, 0.4917, 0.708], ["Hf", 0.1304, 0.2456, 0.3324], ["Hf", 0.513, 0.8076, 0.805], ["O", 0.4956, 0.7548, 0.3003], ["Ho", 0.6667, 0.336, 0.7785], ["Ho", 0.2136, 0.2892, 0.6894], ["O", 0.3318, 0.2771, 0.8439], ["O", 0.5417, 0.4907, 0.1823], ["Ho", 0.1887, 0.2499, 0.9932], ["O", 0.9485, 0.2014, 0.2917], ["O", 0.076, 0.2405, 0.8299], ["O", 0.5168, 0.041, 0.542], ["O", 0.2945, 0.0839, 0.0133], ["O", 0.6378, 0.9588, 0.1545], ["Ho", 0.9409, 0.4036, 0.9226], ["Ho", 0.9314, 0.2582, 0.6129], ["O", 0.5274, 0.4079, 0.4554], ["O", 0.3322, 0.6526, 0.8254], ["O", 0.5938, 0.421, 0.9372], ["Hf", 0.6839, 0.7765, 0.5718], ["O", 0.3339, 0.644, 0.5073], ["Ho", 0.6614, 0.5991, 0.2898], ["O", 0.3724, 0.8971, 0.7623], ["O", 0.1561, 0.79, 0.2582], ["O", 0.7367, 0.3876, 0.2998], ["O", 0.9726, 0.8927, 0.8351], ["O", 0.3078, 0.1339, 0.6399], ["O", 0.1443, 0.7898, 0.984], ["O", 0.0694, 0.6393, 0.4906], ["Ho", 0.9185, 0.4379, 0.2289], ["O", 0.2553, 0.2934, 0.4537], ["Ho", 0.9485, 0.5689, 0.6368], ["O", 0.1916, 0.0751, 0.2743], ["Ho", 0.5129, 0.9511, 0.3762], ["O", 0.8153, 0.4204, 0.5793], ["O", 0.0661, 0.4101, 0.6279], ["O", 0.8887, 0.0551, 0.6625], ["Ho", 0.3908, 0.0822, 0.8283], ["Hf", 0.2384, 0.6358, 0.9755], ["O", 0.8629, 0.6202, 0.2822], ["Ho", 0.7169, 0.6036, 0.9673], ["Ho", 0.8918, 0.0462, 0.4084], ["Hf", 0.3681, 0.1205, 0.184], ["O", 0.5493, 0.6896, 0.9313], ["Ho", 0.9134, 0.1401, 0.1218], ["Ho", 0.3556, 0.4691, 0.1763], ["O", 0.8013, 0.9941, 0.9871], ["Ho", 0.6441, 0.3467, 0.1127], ["O", 0.0719, 0.701, 0.7277], ["O", 0.7096, 0.9187, 0.4641], ["Ho", 0.4207, 0.4653, 0.8411], ["Ho", 0.2011, 0.016, 0.4859], ["O", 0.8453, 0.2754, 0.7919], ["O", 0.338, 0.6769, 0.1171], ["O", 0.1643, 0.9166, 0.6384], ["O", 0.2748, 0.5574, 0.3134], ["Ho", 0.9399, 0.0781, 0.8539], ["Hf", 0.9981, 0.7221, 0.8931], ["O", 0.5214, 0.181, 0.0909], ["Ho", 0.9967, 0.746, 0.3579], ["O", 0.7809, 0.1885, 0.4893], ["O", 0.5116, 0.7218, 0.6441], ["Ho", 0.2673, 0.7647, 0.6566], ["O", 0.2881, 0.4597, 0.9973], ["Hf", 0.4816, 0.5485, 0.5662], ["O", 0.0555, 0.161, 0.4886], ["Ho", 0.5005, 0.8015, 0.1022], ["Hf", 0.3151, 0.7362, 0.3257], ["O", 0.6373, 0.6276, 0.4767], ["Hf", 0.6345, 0.0737, 0.0005], ["Ho", 0.4356, 0.2205, 0.5105], ["Ho", 0.1693, 0.936, 0.1167], ["O", 0.0129, 0.3192, 0.0793], ["O", 0.8627, 0.745, 0.0076], ["O", 0.0722, 0.4134, 0.3384], ["O", 0.6031, 0.2575, 0.6142], ["Hf", 0.7904, 0.8647, 0.1159], ["O", 0.3707, 0.9338, 0.1901], ["O", 0.8658, 0.5714, 0.8303], ["Ho", 0.9808, 0.8745, 0.6464], ["O", 0.5152, 0.9365, 0.9442], ["O", 0.4548, 0.1357, 0.3359], ["O", 0.6738, 0.7181, 0.1346], ["O", 0.5944, 0.1395, 0.8282], ["Hf", 0.6984, 0.347, 0.4746], ["O", 0.8476, 0.7298, 0.5906], ["O", 0.7609, 0.2131, 0.0358], ["O", 0.0729, 0.5594, 0.9522], ["O", 0.331, 0.8792, 0.4425], ["Ho", 0.6731, 0.0695, 0.6355], ["O", 0.3399, 0.4433, 0.6478], ["O", 0.2708, 0.2804, 0.1841], ["Ho", 0.194, 0.492, 0.4795], ["O", 0.9003, 0.9433, 0.23], ["O", 0.8098, 0.4638, 0.063], ["O", 0.6642, 0.8819, 0.7231], ["O", 0.0561, 0.0726, 0.0233], ["O", 0.0153, 0.9155, 0.4549]]}, "run_times": ["r²SCAN and HSE06 on the channel's crystal in our DFT code (8 atoms): 8 s on 16 vCPUs (Intel Xeon).", "melt, quench and vibrations of the glass with PET-MAD, 6 runs (98 atoms): 1,692 to 2,451 s each on 4 vCPUs (AMD EPYC).", "r²SCAN relaxation of the glass in our DFT code, 6 runs (98 atoms): 206 to 515 s each on 16 vCPUs (Intel Xeon).", "levels of the glass in our DFT code, once with HSE06 and twice with dielectric-dependent PBE0, 6 runs (98 atoms): 301 to 1,038 s each on 16 vCPUs (AMD EPYC, Intel Xeon).", "melt and quench of the insulator on the channel with PET-MAD, 10 runs (270 atoms): 1,234 to 2,832 s each on 16 vCPUs (AMD EPYC).", "r²SCAN relaxation of the stack in our DFT code, 10 runs (366 atoms): 221 to 665 s each on 16 vCPUs (AMD EPYC, Intel Xeon)."]}